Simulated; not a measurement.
{"formula": "ZnN6O14", "space_group": "Fdd2", "property": "orbital make-up of the electronic states", "method": {"name": "r²SCAN+rVV10, with Löwdin's projections of the states", "program": "our DFT code", "known_error": "In our tests on 61 crystals, our DFT code and VASP agreed within 0.05 eV on a centre and 1 point on a share nine times in ten, but another choice of orbitals often changes a share by 10 to 60% of itself, and typically moves a centre by 0.1 eV, or by 0.3 for an early metal's d and 0.7 for a metal's p."}, "notes": ["Our DFT code projects the states on free atoms' orbitals, made orthogonal by Löwdin's method, and our own script averages over energy, so counts and shares are approximate.", "A shell's centre is the mean energy of the middle 80% of its filled states, over all its element's atoms, and its marks are the means around their 10% and 90% points. Its count includes its share of the bonds, so a formally empty shell has one too.", "What a shell has below the lowest energy that is counted, as in the 2s bands of N, O and F, is left out, so its count can be short.", "In our tests against measurement (in arXiv:1505.05245 and arXiv:2007.11150), r²SCAN put the d states of Zn and Cd 1.6 to 3.2 eV too high.", "Energies are from the valence-band top, and states are counted down to −12 eV, or −17 for Zn 3d. A shell may have gaps between its marks, so its centre is a mean and needn't be a level. Weight in a distant band can pull a mark far out, and the centre too.", "The shares of the highest filled and the lowest empty state are means over any states that are degenerate with them. Those within 0.3 eV can differ, since a flatter band nearby can outweigh that state.", "The rest of the states lies in shells that aren't named, such as most elements' outer s, or in no orbital, as between the atoms. Most metals' empty p shells aren't projected on, so their neighbours' counts and shares take in part of that weight.", "The remaining notes are on the crystal's structure and ground state.", "The gap of an oxide of Zn, Cd, In or tetravalent Sn in r²SCAN+rVV10 is often half the real one."], "values": {"filled_shells": {"Zn 3d": {"electrons_per_atom": 10.0, "centre_eV": -4.46, "lower_mark_eV": -5.1, "upper_mark_eV": -2.7}, "N 2p": {"electrons_per_atom": 2.0, "centre_eV": -8.19, "lower_mark_eV": -9.4, "upper_mark_eV": -6.6}, "O 2p": {"electrons_per_atom": 4.3, "centre_eV": -3.95, "lower_mark_eV": -9.1, "upper_mark_eV": -0.9}}, "shares_within_0.3_eV_of_the_valence_band_top_percent": {"O 2p": 92, "Zn 3d": 7, "N 2p": 1, "the rest": 1}, "shares_within_0.3_eV_of_the_conduction_band_bottom_percent": {"N 2p": 57, "O 2p": 41, "the rest": 1}, "shares_of_the_highest_filled_state_percent": {"O 2p": 91, "Zn 3d": 8}, "shares_of_the_lowest_empty_state_percent": {"N 2p": 58, "O 2p": 40, "the rest": 2}}, "structure": {"cell": {"a": 14.926, "b": 23.758, "c": 5.74}, "sites": [["Zn", "8a", 0, 0, -0.0018], ["N", "16b", 0.0087, 0.1747, 0.6437], ["N", "16b", 0.0991, 0.4347, 0.1624], ["N", "16b", 0.1036, 0.0594, 0.2478], ["O", "16b", 0.0203, 0.0645, 0.2765], ["O", "16b", 0.0254, 0.1797, 0.4605], ["O", "16b", 0.03, 0.4345, 0.2894], ["O", "16b", 0.0912, 0.3376, 0.5996], ["O", "16b", 0.1113, 0.2291, 0.8647], ["O", "16b", 0.1243, 0.1384, 0.8348], ["O", "16b", 0.1225, 0.2717, 0.3465]], "relaxed_in": "r²SCAN+rVV10", "starting_structure": "a calculated one from the Open Quantum Materials Database"}, "ground_state": {"method": "r²SCAN+rVV10", "program": "our DFT code", "energy_above_hull_meV_per_atom": 50, "magnetic_order": "none"}, "run_times": {"this_property": ["Our DFT code, r²SCAN+rVV10 single point with density of states (42 atoms, 5×5×5 k-mesh, 11×11×11 k-mesh for the density of states): 7.0 min on 16 vCPUs (Intel Xeon)."]}}